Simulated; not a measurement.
{"formula": "Rb2CeAg2Se4", "space_group": "C2/m", "property": "electric field gradients and quadrupole couplings", "method": {"name": "r²SCAN+rVV10", "program": "dft", "known_error": "In our tests on 74 crystals, 83 quadrupole couplings of various elements lay typically 10% from the measured ones, and within 25% four times in five, though small ones can be far off."}, "notes": ["The gradients are for atoms at rest. Vzz is the tensor's principal value of largest size. A coupling is the size of eQVzz/h, for the isotope's tabulated quadrupole moment Q (Stone, IAEA, INDC(NDS)-0833, 2021). A site's number counts its element's sites in the structure's order.", "Spin–orbit coupling is left out, which can move the gradients at and beside Ce. In our tests it moved some heavy elements' by next to nothing, and Bi's in Bi₂Se₃ by over half.", "The remaining notes are on the crystal's structure and ground state.", "r²SCAN leaves the 4f electron of trivalent Ce at the Fermi level, which can make an insulator a metal. A partly filled 4f shell has several states in r²SCAN, and a calculation can end in one that is up to 0.1 eV per atom above the lowest.", "r²SCAN+rVV10 puts Cu's and Ag's filled d levels too high, so such a compound's gap is typically 0.6 to 1.1 eV too narrow, and can close."], "caution": "Some of these results are doubtful; see the notes after them.", "structure": {"cell": {"a": 15.452, "b": 4.273, "c": 8.092, "beta": 109.59}, "sites": [["Rb", "4i", 0.1346, 0, 0.57], ["Ag", "4i", 0.3183, 0, 0.0155], ["Ce", "2a", 0, 0, 0], ["Se", "4i", 0.1936, 0, 0.1926], ["Se", "4i", 0.4885, 0, 0.2352]], "relaxed_in": "r²SCAN+rVV10", "starting_structure": "a calculated one from the Alexandria database"}, "values": {"sites": {"Rb": {"Vzz_1e21_V_per_m2": -2.1, "asymmetry": 0.04, "Vzz_axis": "at 57° to its shortest bond (to Se)", "isotope": "87Rb", "quadrupole_coupling_size_MHz": 6.79, "highest_NQR_line_MHz": 3.4}, "Ag": {"Vzz_1e21_V_per_m2": -1.16, "asymmetry": 0.43}, "Ce": {"Vzz_1e21_V_per_m2": null}, "Se1": {"Vzz_1e21_V_per_m2": -10.2, "asymmetry": 0.94}, "Se2": {"Vzz_1e21_V_per_m2": 7.8, "asymmetry": 0.14}}}, "ground_state": {"method": "r²SCAN+rVV10", "program": "dft", "energy_above_hull_meV_per_atom": 0, "magnetic_order": "none"}, "notes_on_the_results": {"notes": ["In 10²¹ V/m², Vzz comes out as +8.62 (asymmetry 0.57) at Ce. That isn't given as a value, since the f shell may be partly filled, and this calculation can't be relied on for which of its orbitals are filled.", "Where the asymmetry is near 1, Vzz's sign and axis say little.", "The remaining notes are on the crystal's structure and ground state.", "Its Ce comes out tetravalent, with no moment, which is doubtful in a compound without N, O, F or Cl: in our tests Ce was trivalent in all 30 such compounds that had a gap and a measured structure, though most of their formulas ask for that. So the real crystal, if it exists, may have moments on Ce, and then a narrower gap or none, whatever the method's usual error."]}, "run_times": {"this_property": ["r²SCAN+rVV10 single point with electric field gradients (9 atoms, 160 k-points): 63 s on 4 vCPUs (Intel Xeon)."]}}